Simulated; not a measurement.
{"material": "amorphous Al₆₂Hf₃₈ oxynitride with 12% N", "family": "amorphous high-κ oxides", "design": {"base": "Hf", "second": "Al", "second_percent": 62, "third": null, "third_percent": 0, "fourth": null, "fourth_percent": 0, "nitrogen": 12}, "nominal_atomic_percent": {"Al": 23.9, "Hf": 14.65, "N": 7.37, "O": 54.08}, "method": "One cell of this glass, which learned potentials quenched from the melt and DFT then relaxed. One cell's values scatter about the glass's. Springs kept the hot anions from pairing. So fast a quench leaves more disorder than a real glass has, and the composition may really crystallise or unmix. VASP then calculated the cells in r²SCAN+rVV10 at one k-point, without spin. A cell counts as relaxed if no force is over 0.15 eV/Å. A learned potential proposes how the ions follow a strain or a field, and directions in which it slides are pinned. That can leave one cell's modulus a fifth too high. The moduli are Voigt's averages, an upper bound. Neighbours are counted within 1.32 times the cation's usual distance to its three nearest anions, and their means are over the cations. The mean bond length averages each kind of bond's median. The formation energy is from the elements' crystals and molecules, whose runs had their own cutoff and k-meshes, with no correction. The electrons' responses are plain r²SCAN's. The spectrum is of independent electrons on a finer mesh, with the empty bands raised by HSE06's shift. Tauc's line is fitted where α is 30,000 to 200,000 per cm, and no gap is given where it ends well below the cells' lowest transitions. The index is at 633 nm, from ε∞ in a finite field, with that spectrum's dispersion.", "check_against_measurements": {"summary": "Against measurements on dense films and bulk glasses of oxides and oxynitrides, this method's mean error, and its root-mean-square error in a change, were: density 1% low and 5% (45 cases); Young's modulus 18% low and 21% (29 cases); index 1% high and 3% (34 cases); dielectric constant κ 3% low and 37% (76 cases); Tauc gap 13% low and 23% (31 cases, and 1 with no value). Over amorphous materials of all sorts, they were 1% high and 2% for 50 bond lengths, and 1% high and 13% for 53 coordination numbers. No formation energy or thermal conductivity was compared.", "properties": {"density": {"bar": "met", "least_change_taken_as_resolved": "12%"}, "Young's modulus": {"bar": "missed, with an error in a change of 21% (23% among films), against a bar of 11% and 64% for predicting no change", "least_change_taken_as_resolved": "26%"}, "refractive index": {"bar": "missed, with an error in a change of 4.1% among films, against a bar of 3.5% and 19% for predicting no change", "least_change_taken_as_resolved": "7%"}, "dielectric constant κ": {"bar": "missed, with an error in a change of 37% (45% among films), against a bar of 15% and 90% for predicting no change", "least_change_taken_as_resolved": "57%"}, "Tauc gap": {"bar": "missed, with an error in a change of 23%, against a bar of 9% and 39% for predicting no change", "least_change_taken_as_resolved": "26%"}, "mean bond length": {"bar": "missed, with an error in a change of 2.7% among films, against a bar of 2% and 22% for predicting no change", "least_change_taken_as_resolved": "4%"}, "mean coordination number": {"bar": "missed, with an error in a change of 13% (15% among films), against a bar of 10% and 69% for predicting no change", "least_change_taken_as_resolved": "17%"}}}, "atoms_in_the_cell": {"Al": 24, "Hf": 15, "N": 8, "O": 54}, "density_g_per_cm3": 6.143, "youngs_modulus_gpa": 153.878, "mean_coordination": 5.205, "mean_bond_length_angstrom": 1.961, "formation_energy_ev_per_atom": -3.129, "static_dielectric_constant": 12.416, "refractive_index": 1.935, "tauc_gap_ev": 4.866, "bulk_modulus_gpa": 118.365, "shear_modulus_gpa": 59.952, "electronic_dielectric_constant": 3.645, "hse06_gap_between_levels_at_gamma_ev": 4.805, "failures": [], "structure_from_the_learned_potential": {"cubic_cell_side_angstrom": 10.521, "positions_angstrom": {"Al": [[1.521, 1.782, 10.299], [6.415, 10.3, 3.585], [6.657, 8.706, 1.025], [5.821, 7.18, 8.957], [2.453, 2.226, 7.263], [9.823, 5.929, 7.706], [6.967, 5.578, 6.57], [4.843, 4.241, 1.555], [7.496, 7.136, 3.628], [9.511, 3.173, 0.397], [7.524, 1.601, 5.246], [3.839, 8.694, 2.455], [2.357, 7.757, 4.8], [9.345, 9.723, 4.67], [8.8, 3.041, 7.515], [0.699, 3.97, 5.636], [4.507, 1.4, 1.969], [2.838, 3.447, 3.617], [5.198, 4.272, 8.752], [10.148, 10.207, 10.129], [9.821, 6.641, 4.89], [4.17, 1.892, 9.768], [5.489, 2.86, 4.346], [3.878, 4.786, 6.293]], "Hf": [[7.683, 4.04, 2.759], [3.552, 0.516, 5.034], [3.499, 9.273, 10.126], [7.733, 6.128, 0.297], [8.129, 8.743, 7.628], [7.119, 1.412, 9.766], [1.723, 0.131, 2.46], [2.197, 4.595, 9.691], [5.56, 8.019, 5.774], [0.804, 9.852, 7.444], [1.731, 5.953, 2.518], [9.056, 0.4, 2.119], [2.547, 7.066, 7.845], [0.401, 7.315, 10.448], [5.585, 0.552, 7.199]], "N": [[1.024, 5.912, 8.588], [2.59, 2.606, 9.005], [6.576, 7.241, 7.357], [2.428, 9.169, 1.336], [8.164, 0.438, 4.046], [5.548, 2.846, 2.53], [2.89, 1.654, 3.425], [5.686, 1.077, 4.946]], "O": [[9.229, 6.481, 9.478], [9.786, 9.135, 8.754], [3.07, 1.298, 0.724], [7.61, 1.818, 6.979], [3.626, 5.196, 8.219], [1.281, 4.229, 3.916], [4.185, 3.99, 4.712], [4.185, 7.732, 8.948], [7.247, 3.267, 4.633], [7.019, 8.049, 9.931], [5.57, 4.54, 6.951], [0.807, 0.584, 9.15], [0.045, 6.357, 1.576], [4.049, 1.803, 6.64], [8.639, 5.602, 3.731], [6.324, 5.212, 1.766], [3.588, 6.658, 5.97], [3.188, 4.451, 2.199], [4.341, 9.552, 6.349], [1.825, 0.751, 6.417], [2.637, 9.424, 4.132], [7.171, 10.113, 1.883], [9.191, 7.287, 6.71], [6.913, 10.365, 8.655], [10.241, 2.832, 6.552], [0.022, 10.213, 3.433], [1.823, 8.601, 9.064], [0.908, 7.001, 4.136], [8.699, 0.543, 0.049], [4.698, 10.338, 2.841], [6.546, 6.284, 4.966], [1.658, 8.278, 6.446], [8.668, 2.841, 9.346], [4.174, 0.22, 8.917], [4.921, 8.491, 0.983], [8.357, 4.774, 7.368], [6.173, 8.513, 3.885], [10.518, 5.472, 6.038], [10.101, 8.96, 0.82], [4.361, 3.894, 10.393], [3.305, 7.168, 3.255], [5.625, 2.478, 8.701], [2.295, 3.789, 6.392], [0.435, 0.971, 1.102], [8.776, 2.414, 1.926], [6.223, 5.549, 9.532], [0.703, 3.4, 0.121], [5.53, 1.262, 0.423], [2.253, 6.214, 0.45], [9.643, 9.906, 6.373], [7.552, 7.421, 1.843], [6.884, 9.581, 6.262], [8.88, 8.076, 4.282], [8.712, 4.593, 0.991]]}}, "structure_relaxed_by_dft": {"cubic_cell_side_angstrom": 10.515, "positions_angstrom": {"Al": [[1.513, 1.779, 10.288], [6.408, 10.294, 3.572], [6.659, 8.704, 1.018], [5.817, 7.174, 8.954], [2.451, 2.222, 7.26], [9.821, 5.932, 7.707], [6.964, 5.565, 6.561], [4.84, 4.257, 1.56], [7.497, 7.128, 3.618], [9.496, 3.163, 0.4], [7.527, 1.589, 5.233], [3.849, 8.675, 2.455], [2.356, 7.753, 4.801], [9.344, 9.717, 4.675], [8.781, 3.033, 7.515], [0.695, 3.966, 5.637], [4.481, 1.406, 1.984], [2.824, 3.452, 3.614], [5.189, 4.272, 8.747], [10.142, 10.203, 10.125], [9.813, 6.638, 4.901], [4.165, 1.88, 9.765], [5.489, 2.858, 4.349], [3.876, 4.785, 6.284]], "Hf": [[7.669, 4.036, 2.753], [3.547, 0.51, 5.034], [3.498, 9.277, 10.127], [7.73, 6.133, 0.29], [8.115, 8.732, 7.643], [7.104, 1.407, 9.781], [1.726, 0.118, 2.451], [2.201, 4.592, 9.707], [5.57, 8.02, 5.764], [0.802, 9.84, 7.442], [1.728, 5.964, 2.517], [9.061, 0.378, 2.114], [2.561, 7.061, 7.843], [0.415, 7.329, 10.435], [5.594, 0.57, 7.186]], "N": [[1.022, 5.919, 8.601], [2.591, 2.606, 9.005], [6.574, 7.225, 7.353], [2.422, 9.132, 1.336], [8.156, 0.422, 4.03], [5.552, 2.857, 2.528], [2.907, 1.656, 3.402], [5.686, 1.073, 4.939]], "O": [[9.219, 6.488, 9.467], [9.793, 9.111, 8.766], [3.052, 1.27, 0.715], [7.592, 1.811, 6.969], [3.62, 5.193, 8.213], [1.264, 4.226, 3.918], [4.179, 3.988, 4.703], [4.188, 7.736, 8.949], [7.253, 3.257, 4.626], [7.019, 8.057, 9.914], [5.564, 4.532, 6.944], [0.802, 0.586, 9.138], [0.043, 6.355, 1.561], [4.05, 1.807, 6.632], [8.642, 5.597, 3.724], [6.317, 5.228, 1.757], [3.583, 6.651, 5.961], [3.179, 4.457, 2.195], [4.338, 9.549, 6.331], [1.833, 0.744, 6.419], [2.631, 9.415, 4.117], [7.161, 10.119, 1.867], [9.192, 7.289, 6.707], [6.907, 10.363, 8.653], [10.225, 2.825, 6.548], [0.032, 10.223, 3.449], [1.829, 8.603, 9.062], [0.906, 6.999, 4.137], [8.696, 0.55, 0.044], [4.687, 10.33, 2.842], [6.551, 6.283, 4.961], [1.668, 8.274, 6.444], [8.655, 2.834, 9.338], [4.176, 0.223, 8.899], [4.924, 8.485, 0.981], [8.354, 4.769, 7.364], [6.162, 8.504, 3.864], [0.014, 5.474, 6.046], [10.08, 8.974, 0.841], [4.352, 3.899, 10.392], [3.313, 7.162, 3.269], [5.624, 2.481, 8.705], [2.295, 3.786, 6.387], [0.436, 0.964, 1.094], [8.775, 2.405, 1.929], [6.224, 5.541, 9.522], [0.697, 3.396, 0.121], [5.501, 1.26, 0.434], [2.271, 6.227, 0.453], [9.636, 9.904, 6.38], [7.558, 7.426, 1.838], [6.888, 9.564, 6.255], [8.873, 8.073, 4.285], [8.685, 4.581, 0.979]]}}, "run_times": ["melt and quench on the learned potential PET-MAD-S 1.6 (with VASP's single points, to correct its pressure), 6 runs (96 to 101 atoms): 5,642 to 6,851 s each on 4 vCPUs (AMD EPYC).", "r²SCAN+rVV10 relaxation in VASP, 6 runs (96 to 101 atoms): 237 to 784 s each on 16 vCPUs (AMD EPYC, Intel Xeon).", "r²SCAN response to a field in VASP, 4 runs (96 to 101 atoms): 1,113 to 1,369 s each on 16 vCPUs (AMD EPYC).", "r²SCAN+rVV10 force constants in VASP, 4 runs (96 to 101 atoms): 445 to 787 s each on 16 vCPUs (AMD EPYC, Intel Xeon).", "r²SCAN+rVV10 elastic constants in VASP, 6 runs (96 to 101 atoms): 666 to 999 s each on 16 vCPUs (AMD EPYC, Intel Xeon).", "HSE06 levels in VASP, 4 runs (96 to 101 atoms): 97 to 173 s each on 16 vCPUs (AMD EPYC, Intel Xeon).", "r²SCAN optical spectrum in VASP, 4 runs (96 to 101 atoms): 537 to 789 s each on 16 vCPUs (AMD EPYC, Intel Xeon)."]}